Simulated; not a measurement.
{"formula": "CaTi2Sb2O", "space_group": "P4/mmm", "property": "magnetic moments under pressure", "method": {"name": "r²SCAN, from cells of slightly less and more volume with the shape and atoms relaxed, at 0 K", "program": "dft", "known_error": "In our tests of r²SCAN on three strongly magnetic metals, the net moment's fall with pressure was within 12% of the measured one in two of them, but three times too small in YFe₂, and in 29 crystals whose d ln m/d ln V was 1 or more, another meta-GGA found no magnetic order in half, and typically differed by a factor of two in the rest."}, "notes": ["The values leave out spin–orbit coupling.", "The remaining notes are on the crystal's structure and ground state.", "r²SCAN can give a metal moments that are too large, or that the real one lacks, and can choose the wrong order."], "caution": "Some of these results are doubtful; see the notes after them.", "values": {"log_moment_slope_with_log_volume": 1.68, "hydrostatic_bulk_modulus_GPa": 65.3}, "structure": {"cell": {"a": 4.056, "c": 7.747}, "sites": [["Ca", "1a", 0, 0, 0], ["Ti", "2e", 0, 0.5, 0.5], ["Sb", "2h", 0.5, 0.5, 0.2357], ["O", "1b", 0, 0, 0.5]], "relaxed_in": "r²SCAN", "starting_structure": "a calculated one, made by putting other elements into a structure from the Materials Project or the Crystallography Open Database and relaxing it with the learned potential PET-OMat"}, "ground_state": {"method": "r²SCAN", "program": "dft", "energy_above_hull_meV_per_atom": 49, "magnetic_order": "antiferromagnetic"}, "notes_on_the_results": {"notes": ["With 2% less and more volume (steps of 0.02 in ln V), and the shape and atoms relaxed, in the same magnetic order, the pressure changes by +1.37 and −1.24 GPa, which is a bulk modulus of 65.3 GPa. Each 1% of volume changes a by 0.17% and c by 0.67%.", "The integral of the spin density's size, which is 0.27 μB per atom, changes by −4.11% when squeezed and by +2.61% when stretched, so d ln m/d ln V is 1.68.", "In this method a strain lowers the structure's energy, so it is mechanically unstable, and these results are for it with its symmetry kept.", "The remaining notes are on the crystal's structure and ground state.", "In its magnetic order, a distortion shifts atoms by up to 0.03 Å, which is averaged out in the structure that is given.", "The ground state's bands, in r²SCAN, touch or overlap only slightly, and that functional can close a real gap."]}, "run_times": {"this_property": ["r²SCAN relaxation in a fixed cell, 7 runs (24 atoms, 200 k-points, spin-polarised): from 20 s (2 steps) to 96 s (4 steps) on 16 vCPUs, summing to 6.8 min."]}}